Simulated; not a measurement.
{"formula": "ThSe2Cl2", "space_group": "C2/m", "property": "band gap", "method": {"name": "HSE06, without phonons or spin–orbit coupling, but for the values that name the coupling", "program": "dft", "known_error": "In our tests on 150 semiconductors to which it gave 1 to 4 eV, HSE06 missed the measured gap by 0.3 eV on average, and was up to about 1 eV too narrow in ionic ones."}, "notes": ["HSE06's band edges were sought on its k-mesh, at points where the ground state's bands lie at or near their edges, and where its own levels pointed to a narrower gap. So a place that symmetry doesn't fix is usually taken from those bands, and is only rough.", "The change that spin–orbit coupling makes to the gap is from HSE06 made self-consistent with it.", "Coordinates of k are in the reciprocal axes of the conventional cell."], "caution": "The crystal's structure or ground state is in some doubt; see the notes after the results.", "structure": {"cell": {"a": 6.933, "b": 13.336, "c": 6.804, "beta": 110.84}, "sites": [["Th", "4g", 0, 0.1477, 0], ["Se", "4i", 0.1476, 0, 0.3514], ["Se", "4i", 0.3442, 0, 0.1292], ["Cl", "8j", 0.2759, 0.2875, 0.2512]], "relaxed_in": "r²SCAN+rVV10", "starting_structure": "a calculated one from the Open Quantum Materials Database"}, "values": {"band_gap_eV": 1.9, "gap_type": "indirect", "valence_top_at": "near k = (0.19, 0, −0.19)", "conduction_bottom_at": "near k = (0.5, 0, −0.5)", "least_direct_gap_eV": 2.03, "least_direct_gap_at": "near k = (0.5, 0, −0.5)", "band_gap_with_spin_orbit_eV": 1.88, "least_direct_gap_with_spin_orbit_eV": 2.0}, "ground_state": {"method": "r²SCAN+rVV10", "program": "dft", "energy_above_hull_meV_per_atom": 31, "band_gap_eV": 1.27, "band_gap_with_spin_orbit_eV": 1.26, "magnetic_order": "none"}, "notes_on_the_results": {"notes": ["The remaining notes are on the crystal's structure and ground state.", "The crystal's relaxation moved far from the starting structure."]}, "run_times": {"this_property": ["HSE06 single point with band energies, 2 runs (10 atoms): 27 s (20 k-points, bands at 2 k-points) and 32 s (48 k-points, bands at 4 k-points) on 16 vCPUs (Intel Xeon).", "HSE06+SOC single point with band energies (10 atoms, 20 k-points, bands at 2 k-points): 72 s on 16 vCPUs (AMD EPYC).", "Together these used 35 vCPU-minutes."]}}